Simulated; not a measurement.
{"formula": "YPd6Sn4", "space_group": "P-6m2", "property": "relaxed structure and formation energy", "method": {"name": "r²SCAN", "program": "dft", "known_error": "On alloys and other crystals with few anions or none in our tests, it missed measured formation enthalpies by 0.05 eV per atom and volumes by 1.5% on average. Its competing phases and elements may have used any of our builds. Put on one zero, their energies agreed within 0.13 meV per atom in nine of ten, but about one magnetic run in fifty ended in another state."}, "notes": ["A learned potential took the relaxation's first steps, and DFT finished it. No distortion of lower symmetry was looked for, except any that an order of spins or orbitals brings, so the crystal may be unstable against one.", "The values with spin–orbit coupling rest on a further run, with no atom moved. All the others leave it out.", "The hull is built from a list of measured and predicted phases of these elements, in the same method. Most of those were relaxed by a learned potential and then loosely by DFT, which in a few left the potential's cell as it was.", "In our tests the cohesive energies of 22 transition metals missed by 0.4 eV per atom on average, and a compound carries its elements' errors in proportion.", "The states at the Fermi level are averaged over about 0.1 eV.", "A label such as Pd1 counts that element's sites, in the structure's order.", "The formation energy is relative to hcp Y (ferromagnetic in r²SCAN, unlike the real metal; the moments lower that metal by about 40 meV per Y atom), fcc Pd (ferromagnetic in r²SCAN, unlike the real metal; the moments lower that metal by about 10 meV per Pd atom) and grey Sn.", "Our list of phases has no other structure of this formula, so none was compared.", "r²SCAN puts grey tin, the reference for Sn, about 0.1 eV per atom too far below white tin, the metal (against the real difference in Mehl et al., arXiv:2010.07168). So a metal's formation energy can be about 0.1 eV too high for each Sn atom, as our fit to measured intermetallics also finds, with a wide scatter. That changes its energy above the hull only where elemental Sn is a competing phase."], "values": {"formation_energy_eV_per_atom": -0.626, "energy_above_hull_meV_per_atom": 45, "cohesive_energy_eV_per_atom": 4.42, "band_gap_eV": 0.0, "states_at_fermi_level_per_eV_per_atom": 0.55, "unenhanced_sommerfeld_coefficient_mJ_per_K2_per_mol_of_atoms": 1.29, "density_g_per_cm3": 9.52, "volume_Å3_per_atom": 19.06, "magnetic_order": "none", "formation_energy_with_spin_orbit_eV_per_atom": -0.621, "band_gap_with_spin_orbit_eV": 0.0, "states_at_fermi_level_with_spin_orbit_per_eV_per_atom": 0.53, "dimensions_of_bonding": 3, "is_polar": false, "nearest_neighbours_Å": {"Pd–Sn": 2.6, "Y–Sn": 3.25}, "neighbours": {"Y": "6 Sn at 3.25 Å and 6 Pd at 3.38 Å", "Pd1": "5 Sn (1 at 2.70 and 4 at 2.75 Å) and 6 Pd (2 at 2.99 and 4 at 3.14 Å)", "Pd2": "4 Sn (2 at 2.60 and 2 at 2.70 Å), 6 Pd (2 at 3.04 and 4 at 3.14 Å) and 2 Y at 3.38 Å", "Sn1": "9 Pd at 2.70 Å [tricapped trigonal prism]", "Sn2": "6 Pd (2 at 2.60 and 4 at 2.75 Å), 2 Y at 3.25 Å and 2 Sn at 3.30 Å"}, "lowest_mixture_of_other_formulas": [{"formula": "Y13Pd40Sn31", "space_group": "P6/mmm", "share_of_atoms": 0.587, "formation_energy_eV_per_atom": -0.773, "structure_is_from": "the Materials Project"}, {"formula": "Pd5Sn3", "space_group": "C2/c", "share_of_atoms": 0.224, "formation_energy_eV_per_atom": -0.523, "structure_is_by_analogy": true}, {"formula": "Pd2Sn", "space_group": "Pnma", "share_of_atoms": 0.189, "formation_energy_eV_per_atom": -0.528, "structure_is_from": "the Materials Project"}], "energy_above_that_mixture_meV_per_atom": 45}, "structure": {"cell": {"a": 7.672, "c": 4.113}, "sites": [["Y", "1a", 0, 0, 0], ["Pd", "3j", 0.5368, 0.4632, 0], ["Pd", "3k", 0.2014, 0.7986, 0.5], ["Sn", "1c", "1/3", "2/3", 0], ["Sn", "3k", 0.8101, 0.1899, 0.5]], "relaxed_in": "r²SCAN", "before_relaxation": {"source": "a guess, made by putting other elements into a known structure and scaling its cell", "space_group": "P-6m2", "cell": {"a": 7.607, "c": 4.229}, "sites": [["Y", "1a", 0, 0, 0], ["Pd", "3j", 0.5376, 0.4624, 0], ["Pd", "3k", 0.2036, 0.7964, 0.5], ["Sn", "1c", "1/3", "2/3", 0], ["Sn", "3k", 0.8061, 0.1939, 0.5]]}}, "notes_on_the_results": {"notes": ["No lower state came from starting with parallel spins."]}, "run_times": {"relaxation_and_ground_state": ["The learned potential PET-MAD, first guess at the structure, which DFT may not use (11 atoms): 12 s on 4 vCPUs (Intel Xeon).", "r²SCAN single point, 5 runs (11 atoms): from 9 s (225 k-points, light settings) to 59 s (588 k-points) on 4 vCPUs, summing to 2.3 min.", "r²SCAN relaxation, 2 runs (11 atoms, 5 steps): 11 s (225 k-points) and 21 s (588 k-points) on 16 vCPUs.", "r²SCAN single point with band energies (11 atoms, 250 k-points, bands at 120 k-points): 15 s on 16 vCPUs (AMD EPYC).", "r²SCAN single point with density of states (11 atoms, 112 k-points, 896-point k-mesh for the density of states): 33 s on 4 vCPUs (Intel Xeon).", "r²SCAN+SOC single point with density of states (11 atoms, 112 k-points, 896-point k-mesh for the density of states): 30 s on 16 vCPUs (AMD EPYC).", "Together these used 33 vCPU-minutes."]}}